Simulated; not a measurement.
{"formula": "Cs3CoCl7", "space_group": "P2_1/c", "property": "band gap", "method": {"name": "HSE06, without phonons or spin–orbit coupling", "program": "dft", "known_error": "In our tests on 44 magnetic insulators of 3d metals, HSE06 missed the measured gap, mostly an edge of absorption, by 0.7 eV on average, and was usually too wide."}, "notes": ["The least direct gap is taken within one spin.", "HSE06 can hold up moments and open a false gap in a compound that is really a metal, as many with one d electron or a mixed valence are.", "Coordinates of k are in the reciprocal axes of the conventional cell.", "The remaining notes are on the crystal's structure and ground state.", "r²SCAN+U+rVV10 can choose the wrong magnetic order, or give one to a crystal that really has none.", "With a U, an order of the d orbitals can distort a crystal far more than it really does."], "values": {"band_gap_eV": 1.21, "gap_type": "indirect", "valence_top_at": "Γ", "conduction_bottom_at": "zone-boundary point k = (0.5, 0.5, −0.5)", "least_direct_gap_eV": 1.3, "least_direct_gap_at": "zone-boundary point k = (0.5, 0.5, −0.5)", "sizes_of_the_largest_moments_within_atomic_spheres_μB": {"Co": 1.5}}, "structure": {"cell": {"a": 7.095, "b": 10.357, "c": 9.008, "beta": 90.13}, "sites": [["Cs", "2a", 0, 0, 0], ["Cs", "4e", 0.4984, 0.1866, 0.6699], ["Co", "2c", 0, 0, 0.5], ["Cl", "2b", 0.5, 0, 0], ["Cl", "4e", 0.0017, 0.6753, 0.8511], ["Cl", "4e", 0.225, 0.0906, 0.3556], ["Cl", "4e", 0.2247, 0.5921, 0.1436]], "relaxed_in": "r²SCAN+U+rVV10 (U = 2.3 eV on Co)", "starting_structure": "a calculated one from the Alexandria database"}, "ground_state": {"method": "r²SCAN+U+rVV10", "program": "dft", "energy_above_hull_meV_per_atom": 85, "band_gap_eV": 0.46, "magnetic_order": "ferromagnetic"}, "notes_on_the_results": {"notes": ["Both edges belong to the majority spin.", "The remaining notes are on the crystal's structure and ground state.", "The crystal's structure is within 0.1 Å of space group Pbam.", "The crystal's relaxation began in space group P4/mbm with 22 atoms in the primitive cell, and didn't keep that symmetry."]}, "run_times": {"this_property": ["HSE06 single point with band energies (22 atoms, 12 k-points, bands at 7 k-points, spin-polarised): 11 min on 32 vCPUs (Intel Xeon)."]}}